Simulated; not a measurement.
{"formula": "KLiFeBr5", "space_group": "C2/c", "property": "refractive index and optical absorption", "method": {"name": "r²SCAN+U+rVV10 by independent particles, moved to HSE06's gap, without excitons, local fields, phonons or spin–orbit coupling", "program": "dft", "known_error": "We have no test on magnets, and in our tests on 54 other crystals with direct gaps over 1.2 eV, it missed the refractive index measured below the gap by 3% on average."}, "notes": ["In a magnet one shift for all transitions is crude, and those within an ion's own shell, which colour many such crystals, are missing.", "The onsets share the error of HSE06's gap. In our tests on 44 magnetic insulators of 3d metals, HSE06 missed the measured gap, mostly an edge of absorption, by 0.7 eV on average, and was usually too wide.", "The remaining notes are on the crystal's structure and ground state.", "In our tests on five chlorides and bromides, the gap in r²SCAN with a U was up to 1.5 eV too narrow.", "r²SCAN+U+rVV10 can choose the wrong magnetic order, or give one to a crystal that really has none."], "structure": {"cell": {"a": 9.435, "b": 12.123, "c": 9.104, "beta": 110.64}, "sites": [["K", "4e", 0, 0.3327, 0.25], ["Li", "4a", 0, 0, 0], ["Fe", "4e", 0, 0.672, 0.25], ["Br", "4e", 0, 0.0701, 0.25], ["Br", "8f", 0.1279, 0.2168, 0.6249], ["Br", "8f", 0.1717, 0.4377, 0.9478]], "relaxed_in": "r²SCAN+U+rVV10 (U = 2.5 eV on Fe)", "starting_structure": "a calculated one from the Alexandria database"}, "values": {"refractive_index_at_long_wavelengths": 1.88, "electronic_permittivity": 3.52, "refractive_index_at_589_nm": 2.04, "refractive_index_at_589_nm_by_polarisation": {"at 20° from a": 1.97, "along b": 2.02, "at 41° from c": 2.12}, "birefringence_at_long_wavelengths": 0.067, "birefringence_at_589_nm": 0.149, "abbe_number": null, "onset_of_direct_absorption_at_1_per_μm_eV": 2.51, "onset_above_band_gap_eV": 0.03, "onset_of_direct_absorption_at_10_per_μm_eV": 2.65, "direct_absorption_at_589_nm_per_μm": 0, "efficiency_of_an_ideal_solar_cell_0.5_μm_thick_by_direct_absorption_percent": 12.2}, "ground_state": {"method": "r²SCAN+U+rVV10", "program": "dft", "energy_above_hull_meV_per_atom": 45, "magnetic_order": "antiferromagnetic"}, "notes_on_the_results": {"notes": ["Every transition is moved up by 0.78 eV, which makes the least direct gap 2.49 eV, as in HSE06. That is also its band gap, to within 0.02 eV.", "The transition across r²SCAN+U+rVV10's least direct gap is weak: its Kane energy 2|p|²/m is 0.06 eV, as a mean over polarisations. That is summed over the 4 transitions within about 0.03 eV of the lowest. No transition at that point up to 3.0 eV higher has a mean Kane energy of 1 eV.", "Some polarisation reaches 1 per μm at 2.49 eV, and at 2.58 eV all of them do, a spread of 0.09 eV. The first polarisation lies nearly perpendicular to the ab plane and the last at 5° from a, 89° apart.", "Up to 9 eV, the mean ε₂, smoothed by 0.1 eV, has peaks of 2.4 at 2.7 eV, 2.7 at 3.7 eV, 1.3 at 5.5 eV and 2.5 at 6.4 eV.", "The mean index rises by 0.4108 from 656 to 486 nm, for an Abbe number of 2.5, which doesn't count, since the crystal absorbs at or near those wavelengths.", "Sunlight (AM1.5G) offers 6.4 mA/cm² above the band gap of 2.48 eV, of which a film 500 nm thick on a mirror, with no reflection at its front, absorbs 6.1. With only the radiative loss of a perfect absorber with that gap, a film's efficiency would be 12.2%."]}, "run_times": {"this_property": ["HSE06 single point with band energies (32 atoms, 6 k-points, bands at 7 k-points, spin-polarised): 54 s on 32 vCPUs (Intel Xeon).", "r²SCAN+U+rVV10 single point with independent-particle optics (32 atoms, 48 k-points, 24-point k-mesh for the optics, 316 bands, k·p interpolation between the k-points, spin-polarised): 5.9 min on 16 vCPUs (Intel Xeon).", "r²SCAN+U+rVV10 single point with independent-particle optics (32 atoms, 48 k-points, 1 k-point for the optics, 80 empty bands, spin-polarised): 88 s on 16 vCPUs (AMD EPYC).", "Together these used 2.4 vCPU-hours."]}}